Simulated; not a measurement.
{"formula": "CoIr6Zn", "space_group": "C2/m", "property": "orbital make-up of the electronic states", "method": {"name": "r²SCAN, with Löwdin's projections of the states", "program": "our DFT code", "known_error": "In our tests on 61 crystals, our DFT code and VASP agreed within 0.05 eV on a centre and 1 point on a share nine times in ten, but another choice of orbitals often changes a share by 10 to 60% of itself, and typically moves a centre by 0.1 eV, or by 0.3 for an early metal's d and 0.7 for a metal's p."}, "notes": ["Our DFT code projects the states on free atoms' orbitals, made orthogonal by Löwdin's method, and our own script averages over energy, so counts and shares are approximate.", "A shell's centre is the mean energy of the middle 80% of its filled states, over all its element's atoms, and its marks are the means around their 10% and 90% points. Its count includes its share of the bonds, so a formally empty shell has one too.", "In our tests against measurement (in arXiv:1505.05245 and arXiv:2007.11150), r²SCAN put the d states of Zn and Cd 1.6 to 3.2 eV too high.", "Energies are from the Fermi level, and states are counted down to −12 eV, or −17 for Zn 3d. A shell may have gaps between its marks, so its centre is a mean and needn't be a level. Weight in a distant band can pull a mark far out, and the centre too.", "Densities of states are of both spins, and are converged to about 5%, except beside narrow peaks and in dips. Those at the Fermi level are averaged over about 0.1 eV, so beside a steep edge they take in its tail.", "The rest of the states lies in shells that aren't named, such as most elements' outer s, or in no orbital, as between the atoms. Most metals' empty p shells aren't projected on, so their neighbours' counts and shares take in part of that weight.", "These states are calculated without spin–orbit coupling, which would split Ir 5d.", "The remaining notes are on the crystal's structure and ground state.", "r²SCAN puts the magnetic metals Cr, Fe and Co too low in energy beside many of their compounds, so one that has been made can seem unstable, most of all where that element is among its competing phases.", "r²SCAN can give a metal moments that are too large, or that the real one lacks, and can choose the wrong order."], "caution": "The crystal's structure or ground state is in some doubt; see the notes after the results.", "structure": {"cell": {"a": 8.469, "b": 3.81, "c": 7.644, "beta": 116.86}, "sites": [["Co", "2a", 0, 0, 0], ["Ir", "4i", 0.2484, 0, 0.373], ["Ir", "4i", 0.2517, 0, 0.8771], ["Ir", "4i", 0.4996, 0, 0.7551], ["Zn", "2c", 0, 0, 0.5]], "relaxed_in": "r²SCAN", "starting_structure": "a calculated one from the Alexandria database"}, "values": {"filled_shells": {"Co 3d": {"electrons_per_atom": 7.6, "centre_eV": -2.72, "lower_mark_eV": -5.3, "upper_mark_eV": -0.6}, "Ir 5d": {"electrons_per_atom": 7.9, "centre_eV": -3.55, "lower_mark_eV": -6.4, "upper_mark_eV": -0.8}, "Zn 3d": {"electrons_per_atom": 9.9, "centre_eV": -7.39, "lower_mark_eV": -7.8, "upper_mark_eV": -5.8}}, "states_at_the_fermi_level_per_eV_per_atom": 0.65, "mean_states_per_eV_per_atom_in_ranges_from_the_fermi_level": {"−1.5 to 0 eV": 1.12, "−0.3 to 0 eV": 0.81, "0 to 0.3 eV": 0.57, "0 to 1.5 eV": 0.85}, "shares_at_the_fermi_level_percent": {"Ir 5d": 71, "Co 3d": 20, "the rest": 9}, "states_at_the_fermi_level_per_eV_per_atom_of_its_element": {"Co 3d": 1.02, "Ir 5d": 0.62, "Zn 3d": 0.019}}, "ground_state": {"method": "r²SCAN", "program": "our DFT code", "energy_above_hull_meV_per_atom": 21, "magnetic_order": "antiferromagnetic", "kind_of_order_is_decided_in_this_method": false}, "notes_on_the_results": {"notes": ["Within 1.5 eV of the Fermi level the density of states, per eV and atom and averaged over about 0.1 eV, is highest (1.41) at −1.10 eV. Within 1.5 eV of the Fermi level it is lowest (0.55) at +0.15 eV.", "The remaining notes are on the crystal's structure and ground state.", "The magnetic order is undecided, since the lowest states are too close to rank with confidence."]}, "run_times": {"this_property": ["Our DFT code, r²SCAN single point with density of states (16 atoms, 300 k-points, 1,805-point k-mesh for the density of states, spin-polarised): 2.3 min on 16 vCPUs (AMD EPYC)."]}}